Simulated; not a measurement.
{"formula": "YMn2Ge2", "space_group": "I4/mmm", "property": "magnetic moments under pressure", "method": {"name": "r²SCAN, from cells of slightly less and more volume with the shape and atoms relaxed, at 0 K", "program": "dft", "known_error": "In our tests of r²SCAN on three strongly magnetic metals, the net moment's fall with pressure was within 12% of the measured one in two of them, but three times too small in YFe₂, and in 29 crystals whose d ln m/d ln V was 1 or more, another meta-GGA found no magnetic order in half, and typically differed by a factor of two in the rest."}, "notes": ["r²SCAN can give V, Cr or Mn moments that are too large, or that the real metal lacks, and may then make it far too soft. In one test, on ten metals in which a third or more of the atoms were of those elements and had at least 1 μB, three bulk moduli were 24 to 43% below the measured ones, and the rest within 18%.", "The remaining notes are on the crystal's structure and ground state.", "r²SCAN can give a metal moments that are too large, or that the real one lacks, and can choose the wrong order.", "r²SCAN's large moments on Mn made several metals' volumes over 5% too large in our tests."], "caution": "The crystal's structure or ground state is in some doubt; see the notes after the results.", "structure": {"cell": {"a": 4.079, "c": 10.883}, "sites": [["Y", "2a", 0, 0, 0], ["Mn", "4d", 0, 0.5, 0.25], ["Ge", "4e", 0, 0, 0.3843]], "relaxed_in": "r²SCAN", "starting_structure": "a calculated one from the Materials Project"}, "values": {"log_moment_slope_with_log_volume": 0.69, "hydrostatic_bulk_modulus_GPa": 84.7}, "ground_state": {"method": "r²SCAN", "program": "dft", "energy_above_hull_meV_per_atom": 0, "magnetic_order": "antiferromagnetic"}, "notes_on_the_results": {"notes": ["With 2% less and more volume (steps of 0.02 in ln V), and the shape and atoms relaxed, in the same magnetic order, the pressure changes by +1.77 and −1.62 GPa, which is a bulk modulus of 84.7 GPa. Each 1% of volume changes a by 0.33% and c by 0.33%.", "The integral of the spin density's size, which is 1.62 μB per atom, changes by −1.41% when squeezed and by +1.35% when stretched, so d ln m/d ln V is 0.69.", "The remaining notes are on the crystal's structure and ground state.", "In its magnetic order, a distortion shifts atoms by up to 0.03 Å, which is averaged out in the structure that is given."]}, "run_times": {"this_property": ["r²SCAN relaxation in a fixed cell, 5 runs (20 atoms, 288 k-points, spin-polarised): from 68 s to 3.1 min (both of those: 3 steps) on 16 vCPUs, summing to 10 min."]}}